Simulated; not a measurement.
{"step": "Hf(NH3)Cp2* → Hf(NH2)Cp2* + H*", "abbreviations": {"Cp": "cyclopentadienyl, C5H5"}, "face": "HfN(100)", "about": "Part of a network of reactions for the thermal atomic layer deposition of HfN on itself. The slab was cut from the crystal at rev-vdW-DF2's lattice (a = 4.529 Å), and is 6.9 Å thick, with its lowest 50% of atoms held and Hf and N outermost. In rev-vdW-DF2 it had the lowest surface energy of 6 endings with the film's own formula, of 6 low-index faces that aren't polar, each in its smallest cell. In rev-vdW-DF2's tests of this slab with Cl, CO and an adatom, a finer k-mesh than the energies' moved an energy of adsorption by up to 0.02 eV (1.1%), a wider cell (where the site was the same) by 0.01 eV (0.6%), and more held layers by 0.07 eV (3.0%), where the percentages are of those energies' mean size. Its low work function can bring the program's warning of density in the vacuum, but 7.5 Å more vacuum moved the energies of NH₃, NH₂ and Br by at most 0.001 eV (0.1% of their binding). Vibrations are taken on a rigid slab, so by the reduced mass the stretch of a bond to one of its N, other than H's, can be a quarter or more too low.", "method": "Plane-wave PAW DFT in our DFT code. rev-vdW-DF2 made the structures and vibrations, from starts that learned potentials proposed, and r²SCAN+rVV10, optB88-vdW and RPBE are single points on those structures. optB88-vdW is close kin to rev-vdW-DF2, so their agreement shows little, and RPBE has no dispersion, so it binds large fragments too weakly. A star marks what is adsorbed. Each fragment is alone in its cell on a clean face, where a film that grows is crowded and rough. Energies are electronic, with no zero-point energy unless they say so. The slab is Hf60N60, with its lowest 60 atoms held, in a cell of 1.54 nm² by 27.5 Å, with a dipole correction. Its k-mesh is 2×2 shifted for structures and 3×3 shifted for energies, which are extrapolated from a Gaussian smearing of 0.2 eV. Each energy had a search for lower electronic states. rev-vdW-DF2's also tested for a magnet, and the other methods have spin only where it found one. Wavenumbers are with the slab held still, so by the reduced mass the stretch of a bond to one of its atoms is too low, by up to about half where that atom is much the lighter. Reactants and products are each at their lowest found, and apart, from runs that aren't among those timed here. Atoms count as bonded within 1.22 times the sum of their covalent radii plus 0.1 Å, and hollows of different stacking aren't told apart.", "search": "The learned potential PET-MAD began 18 scans and 40 guesses with the bonds half made, and refined the lowest, which it also tried at 24 other places. Another learned potential climbed from 32 copies of the lowest tops. A second search began from a low pose of Hf(NH3)Cp2* that DFT had relaxed. DFT tried 4 of the lowest paths, and a lower one may exist. Moves between sites and conformers are taken to be faster than the step. One calculator jumped between all these structures, which is the likely cause of any warning on its trajectory's energy.", "known_errors": ["Against 15 barriers of small molecules on Ru, Rh, Ir and NiAl, derived from measurements (three are those of functionals that match molecular beams, one of them RPBE), the mean absolute error was 0.41 eV (46% of the mean size) in rev-vdW-DF2, 0.50 (55%) in r²SCAN+rVV10, 0.35 (39%) in optB88-vdW and 0.16 (18%) in RPBE. On average rev-vdW-DF2 put the 7 from the gas 0.56 eV (77%) too low, the 5 splittings on the surface 0.29 eV (31%) too low and the 3 recombinations 0.28 eV (22%) too high. In rev-vdW-DF2, 29 differences between them of over 0.2 eV (0.87 on average) were 58% off, and 86% had the right sign. So rev-vdW-DF2 missed our pass mark (0.2 eV and 25%, with differences under 50% off and 85% right in sign). RPBE met it. Trends between faces are barely tested. No measured case had a halogen, a precursor or a large ligand, or was on Mo or a silicide.", "In all 26 whole reactions that were checked against tabulated enthalpies (of metal halides, carbonyls and RuO₄), all four methods put the way from the gaseous precursor to the film too far uphill, by a mean 1.6 to 1.9 eV a molecule (47% to 57% of the mean size). Their spread doesn't show this error, and how it's shared among the steps is unknown.", "A random 162 steps were searched again on PET-MAD alone, about three times as hard and from another seed. In rev-vdW-DF2 its top was over 0.1 eV lower (about 14% of a typical barrier) in 24, and that much higher in 11. Only 10 of the lower ones were converged saddles that lead to the products, and those were at most 0.5 eV lower.", "As a test of the program alone, VASP made r²SCAN+rVV10 single points on the same structures for 1099 steps of smaller fragments without spin. Its barriers differed from our DFT code's by a mean 0.004 eV (0.6% of their mean size), and by at most 0.03."], "outcome": "The top is a saddle that was converged on DFT's forces, with a negative curvature along its mode. DFT relaxations from its two sides gave the structures before and after it. Those could stop at 0.05 eV/Å, so either may be a shelf and no true minimum.", "top_above_the_reactants_eV": {"rev-vdW-DF2": 0.6, "r²SCAN+rVV10": 0.56, "optB88-vdW": 0.65, "RPBE": 0.75, "range": "0.19 eV, 30% of their mean size (0.09 eV without RPBE)"}, "reaction_energy_eV": {"rev-vdW-DF2": -1.27, "r²SCAN+rVV10": -1.31, "optB88-vdW": -1.42, "RPBE": -1.45, "range": "0.18 eV, 13% of their mean size (0.15 eV without RPBE)", "signs": "agree"}, "rates": {"about": "By transition-state theory, at kT/h over the highest in free energy of the top and the two sides, with no tunnelling, diffusion or count of equivalent paths. Where two fragments meet, a constant is per site, and is to be multiplied by both coverages. The adsorbate's atoms vibrate harmonically on a rigid slab, with imaginary modes and those under 50 cm⁻¹ raised to that, which understates the entropy of what is loosely bound.", "°C": [200, 300, 400], "forward": {"rev-vdW-DF2_zero_point_change_to_the_top_eV": -0.16, "rev-vdW-DF2_prefactor_over_the_top_at_300_°C_per_s": "3.6e+12", "log10_rate_constant_per_s": {"rev-vdW-DF2": [7.9, 8.8, 9.4], "r²SCAN+rVV10": [8.3, 9.0, 9.6], "optB88-vdW": [7.3, 8.3, 8.9], "RPBE": [6.3, 7.4, 8.2], "range": [2.0, 1.6, 1.4], "range_without_RPBE": [1.0, 0.7, 0.7]}}, "backward": {"rev-vdW-DF2_zero_point_change_to_the_top_eV": 0.03, "rev-vdW-DF2_prefactor_over_the_top_at_300_°C_per_s": "3.0e+11", "log10_rate_constant_per_s": {"rev-vdW-DF2": [-8.7, -5.2, -2.8], "r²SCAN+rVV10": [-8.8, -5.3, -2.9], "optB88-vdW": [-10.9, -7.0, -4.3], "RPBE": [-12.3, -8.2, -5.3], "range": [3.6, 3.0, 2.5], "range_without_RPBE": [2.2, 1.8, 1.5]}}}, "in_rev-vdW-DF2": {"apart": {"Hf(NH3)Cp2*": "Hf to 4 Hf and 1 N; C to 1 Hf (×3); H to 1 Hf; C to 2 Hf (×3)", "Hf(NH2)Cp2*": "Hf to 4 Hf and 1 N; C to 1 Hf (×3); N to 1 Hf", "H*": "H to 1 Hf"}, "along_the_path": {"before": {"eV_against_the_top_on_the_structures_mesh": -0.59, "parting_N22–H23_Å": 1.03, "bonded": "Hf to 4 Hf and 1 N; C to 1 Hf (×3); H to 1 Hf; C to 2 Hf (×3)"}, "top": {"eV_against_the_top_on_the_structures_mesh": 0.0, "parting_N22–H23_Å": 1.32, "bonded": "Hf to 4 Hf and 1 N; C to 1 Hf (×3); C to 2 Hf (×3); N to 1 Hf; H to 1 Hf and 1 N"}, "after": {"eV_against_the_top_on_the_structures_mesh": -0.63, "parting_N22–H23_Å": 2.54, "bonded": "Hf to 4 Hf and 1 N; C to 1 Hf (×3); C to 2 Hf (×3); N to 1 Hf; H to 1 N"}}, "at_the_top": {"bonds_to_the_slab_Å": {"Hf1–N(s)": [2.18], "Hf1–Hf(s)": [3.03, 3.15, 3.17, 3.27], "C4–Hf(s)": [2.75], "C12–Hf(s)": [2.49, 2.5], "C14–Hf(s)": [2.38, 2.55], "C16–Hf(s)": [2.45], "C18–Hf(s)": [2.5], "C20–Hf(s)": [2.38, 2.64], "N22–Hf(s)": [2.53], "H23–N(s)": [1.34], "H23–Hf(s)": [2.19]}, "own_bonds_Å": {"Hf1–C2": 2.5, "Hf1–C4": 2.44, "C2–C4": 1.43, "Hf1–C6": 2.5, "C4–C6": 1.44, "Hf1–C8": 2.57, "C6–C8": 1.42, "Hf1–C10": 2.57, "C2–C10": 1.42, "C8–C10": 1.42, "C12–C14": 1.5, "Hf1–C16": 2.39, "C14–C16": 1.53, "Hf1–C18": 2.33, "C16–C18": 1.56, "C12–C20": 1.5, "C18–C20": 1.53, "Hf1–N22": 2.34, "N22–H23": 1.32}, "bader_charge_e": -1.33, "bader_charges_e": {"Hf1": 1.71, "C2": -0.15, "C4": -0.29, "C6": -0.17, "C8": -0.14, "C10": -0.14, "C12": -0.36, "C14": -0.36, "C16": -0.5, "C18": -0.5, "C20": -0.35, "N22": -1.27}, "work_function_eV": {"clean": 2.87, "with_it": 2.78}, "d_band_centre_of_the_bonded_atoms_when_clean_eV": 1.44, "largest_move_of_a_slab_atom_Å": 0.31, "wavenumbers_cm-1": "1297i 67 83 89 102 115 143 180 203 233 238 257 267 280 306 341 354 367 382 443 469 528 585 589 595 683 714 721 725 746 760 764 785 793 814 826 831 858 869 889 895 919 956 966 999 1003 1031 1036 1050 1101 1123 1172 1203 1228 1230 1251 1255 1330 1351 1403 1410 1439 1561 2846 2912 2921 2941 2946 2953 3107 3118 3127 3138 3297 3377", "structure_Å": "Hf1 0.00 0.00 2.12; C2 0.03 2.08 3.50; H3 -0.79 2.78 3.38; C4 1.21 2.04 2.69; H5 1.57 2.86 2.06; C6 2.03 0.97 3.21; H7 3.01 0.69 2.81; C8 1.34 0.36 4.28; H9 1.69 -0.49 4.87; C10 0.11 1.05 4.47; H11 -0.64 0.81 5.22; C12 -4.34 -1.20 2.00; H13 -5.20 -1.42 2.65; C14 -3.19 -2.16 2.01; H15 -3.33 -3.10 2.58; C16 -1.91 -1.40 2.42; H17 -1.56 -1.78 3.40; C18 -2.30 0.11 2.42; H19 -2.18 0.60 3.40; C20 -3.78 0.18 2.04; H21 -4.34 0.93 2.62; N22 1.21 -2.00 2.23; H23 0.99 -2.79 1.20; H24 0.60 -2.54 2.86; H25 2.14 -2.03 2.65; Hf(s) -2.19 1.05 0.11; Hf(s) 1.04 1.85 -0.04; Hf(s) -1.48 -2.11 0.12; Hf(s) 1.86 -1.27 -0.11; N(s) -0.18 -0.19 -0.04; Hf(s) -5.11 0.18 0.07; Hf(s) -4.40 -2.77 0.06; N(s) 0.62 -3.27 0.01"}}, "notes": ["Whatever has over nine atoms other than H is in a wider cell than the rest. Each energy is taken against its own cell's clean slab."], "run_times": ["a search for a fragment's poses with the learned potential PET-MAD (145 atoms): 1,808 s on 16 vCPUs (Intel Xeon).", "a search for a step's saddles with the learned potential PET-MAD, 2 runs (145 atoms): 1,319 to 3,036 s each on 16 vCPUs (AMD EPYC).", "rev-vdW-DF2 search for a saddle and its ends in our DFT code, with the learned potential PET-MAD choosing the steps, 3 runs (145 atoms): 2,027 to 4,888 s each on 16 vCPUs (AMD EPYC, Intel Xeon).", "rev-vdW-DF2 relaxation of a slab in our DFT code (120 atoms): 125 s on 16 vCPUs (AMD EPYC).", "a run of our DFT code that needed more memory, 2 runs (120 to 145 atoms): 229 to 345 s each on 16 vCPUs (AMD EPYC).", "rev-vdW-DF2 single point on a slab in our DFT code, with a search for lower electronic states, 2 runs (120 to 145 atoms): 1,102 to 1,399 s each on 32 vCPUs (Intel Xeon).", "r²SCAN+rVV10 single point on a slab in our DFT code, with a search for lower electronic states, 2 runs (120 to 145 atoms): 648 to 994 s each on 16 vCPUs (AMD EPYC, Intel Xeon).", "optB88-vdW single point on a slab in our DFT code, with a search for lower electronic states, 2 runs (120 to 145 atoms): 230 to 323 s each on 16 vCPUs (AMD EPYC, Intel Xeon).", "RPBE single point on a slab in our DFT code, with a search for lower electronic states, 2 runs (120 to 145 atoms): 211 to 226 s each on 16 vCPUs (Intel Xeon).", "rev-vdW-DF2 single point on a slab in our DFT code, with a search for lower electronic states (120 atoms): 122 s on 16 vCPUs (AMD EPYC).", "searches for saddles and their ends with a learned potential, and not DFT (145 atoms): 29 s on one shared H100.", "rev-vdW-DF2 force constants of an adsorbate by finite differences in our DFT code, 5 runs (145 atoms): 1,340 to 1,997 s each on 16 vCPUs (AMD EPYC, Intel Xeon)."]}